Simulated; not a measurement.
{"material": "LuAlB4", "space_group": "Pbam (55)", "method": "Plane-wave PAW DFT in our DFT code, on a perfect, fully ordered crystal, which may really be disordered, or stable only at another pressure or temperature. The main method, r²SCAN, relaxed it at 0 K within its space group, and searched its primitive cell for a lower electronic or magnetic state. Its Fermi surface is in r²SCAN, PBEsol, LAK (the meta-GGA of Lebeda, Aschebrock and Kümmel), HSE06 and r²SCAN with spin–orbit coupling, all from that structure and any moments, with no further search. Spin–orbit coupling is left out unless it's named. The interpolated bands were cut into sheets at a row of energies, for a thermal mean at 295 K, and Chambers's formula was summed over the electrons' semiclassical orbits on them, without magnetic breakdown. Except in any section on phonons, the scattering isn't calculated. Every state is assumed to have either the same mean free path λ or the same relaxation time, whose size then cancels from the weak-field Hall coefficient. In r²SCAN, PBEsol, LAK, HSE06 and r²SCAN with spin–orbit coupling the sheets are the program's coarser ones, since the run with the usual ones failed. The Hall tensors for assumed scattering in r²SCAN, PBEsol, LAK, HSE06 and r²SCAN with spin–orbit coupling, at 295 K, and any bands' parts of them, come instead from further runs, in which our own code summed the weak-field limit of Chambers's formula over the sheets' triangles, with no orbits. Those sheets were cut at the usual accuracy, though in PBEsol, LAK, HSE06 and r²SCAN with spin–orbit coupling without the program's optional refinement.", "definitions": "The Hall tensor R is that of E = (R B) × J, and is negative for electrons. Its mean is a third of its trace. The Hall density is 1/|eR|, from that mean, and counts the carriers only for a single round pocket. ρλ is the resistivity times an equal path, and its mean is that of the mean conductivity. The Hall mobility is the size of the mean R over the mean resistivity, so in an anisotropic metal it mixes directions. It's left out where the anisotropy is extreme, or puts it above the mobility for every choice of axes. The ballistic conductance is per area of the named plane. x lies along a, y in the plane of a and b, and z at right angles to both.", "tests": "Our tests, as shares of a Hall tensor's largest component (or of 0.5e-10 m³/C, if that is more), for assumed scattering: in the main method, finer meshes and sheets moved about 4,000 metals' tensors at 0 K by a median 0.3%, about one in 100 by over 10%, and the worst by 56%. Our own sum over the triangles stands in for the orbits where the usual sheets failed, where ρλ differs over tenfold between directions, or where the tensors at 0 and 295 K lie very far apart. In PBEsol, VASP with BoltzTraP2 repeated 131 cells of up to 8 atoms within a median 2.5% for equal paths and 5% for equal times, though a tenth were over about 20% off, and the worst 73%. The finer settings moved the mean transverse magnetoresistance at 100 T nm by a median 0.3% of itself and up to 20%, where it's over 0.001%. HSE06's k-mesh is twice as coarse as the others', and neither it nor the phonons' meshes were tested.", "lab_check": "Our Hall coefficients missed their lab check, which was fixed beforehand for equal paths. In 15 nonmagnetic compounds at room temperature, two of them silicides and none an aluminide, the main method's differed from the measured ones by a median 59%, with one sign wrong, and 5 of 14 elements' signs were wrong too. For equal times the compounds' differed by 57%, with no sign wrong. With the phonons' own scattering they differed by 39%, with no sign wrong, in the 14 that gave a value. Most of the measurements are of films or were read off figures, and three doubtful ones were left out. Other studies of three of our worst misses, which we looked for only afterwards, differ from those used by up to tenfold and lie nearer to ours, so these figures may overstate our errors up to twofold.", "series": ["Crystals in Pbam with 4+4+4+4 B, 4 Lu and 4 X in the primitive cell: Hall coefficients"], "doubts": ["Some of these results are doubtful; see the notes after them."], "with_the_phonons'_scattering": "Its phonons weren't calculated, so its stability is unchecked too.", "Hall_coefficient_at_295_K_for_assumed_scattering_1e-10_m3_C": {"r²SCAN": {"equal_mean_free_paths": {"field along a": 5.57, "field along b": -1.4, "field along c": -4.15, "mean": 0.007}, "equal_relaxation_times": {"field along a": 4.22, "field along b": -1.98, "field along c": -7.7, "mean": -1.82}}, "PBEsol": {"equal_mean_free_paths": {"field along a": 5.32, "field along b": -1.43, "field along c": -4.57, "mean": -0.226}, "equal_relaxation_times": {"field along a": 4.06, "field along b": -2.19, "field along c": -8.35, "mean": -2.16}}, "LAK": {"equal_mean_free_paths": {"field along a": 5.37, "field along b": -1.46, "field along c": -4.62, "mean": -0.24}, "equal_relaxation_times": {"field along a": 4.31, "field along b": -1.88, "field along c": -7.34, "mean": -1.64}}, "HSE06": {"equal_mean_free_paths": {"field along a": 5.75, "field along b": -0.755, "field along c": -5.38, "mean": -0.128}, "equal_relaxation_times": {"field along a": 4.51, "field along b": -1.62, "field along c": -8.54, "mean": -1.88}}, "r²SCAN with spin–orbit coupling": {"equal_mean_free_paths": {"field along a": 5.37, "field along b": -1.64, "field along c": -4.06, "mean": -0.111}, "equal_relaxation_times": {"field along a": 4.09, "field along b": -2.4, "field along c": -7.91, "mean": -2.07}}}, "its_mean_for_equal_paths": {"sign": "It's within 0.05e-10 m³/C of zero in at least one method, so its sign is unsure.", "range_across_methods_1e-10_m3_C": 0.247, "as_percent_of_their_mean_size": 170.0}, "by_band_in_r²SCAN_for_equal_paths": {"about": "The bands near the Fermi level, upwards in energy, but for those with next to no part. Two that a screw axis sticks together on a face of the zone count as one.", "bands": [{"percent_of_the_conductivity": 62.6, "part_of_the_mean_Hall_coefficient_1e-10_m3_C": 9.75}, {"percent_of_the_conductivity": 37.4, "part_of_the_mean_Hall_coefficient_1e-10_m3_C": -9.74}]}, "magnetoresistance": {"about": "The rise of the resistivity in a field, in % and to no finer than 0.001, for equal paths. It depends only on the field times the path. A mean is over fields and currents along x, y and z. These values have no lab check.", "transverse_mean": {"r²SCAN": {"100 T nm": 4.2, "1000 T nm": 67.0}, "PBEsol": {"100 T nm": 4.1, "1000 T nm": 68.0}, "LAK": {"100 T nm": 4.2, "1000 T nm": 68.0}, "HSE06": {"100 T nm": 4.4, "1000 T nm": 71.0}, "r²SCAN with spin–orbit coupling": {"100 T nm": 5.4, "1000 T nm": 79.0}}, "longitudinal_mean": {"r²SCAN": {"100 T nm": 2.1, "1000 T nm": 23.0}, "PBEsol": {"100 T nm": 2.1, "1000 T nm": 23.0}, "LAK": {"100 T nm": 2.0, "1000 T nm": 23.0}, "HSE06": {"100 T nm": 2.2, "1000 T nm": 23.0}, "r²SCAN with spin–orbit coupling": {"100 T nm": 2.0, "1000 T nm": 18.0}}, "in_r²SCAN_at_100_T_nm": {"field along x": {"current along x": 2.4, "current along y": 5.4, "current along z": 5.0}, "field along y": {"current along x": 4.6, "current along y": 2.8, "current along z": 5.3}, "field along z": {"current along x": 2.4, "current along y": 2.4, "current along z": 1.1}}}, "Fermi_surface": {"r²SCAN": {"rho_lambda_1e-16_ohm_m2": {"along a": 32.5, "along b": 32.9, "along c": 13.6, "mean": 22.2}, "mean_speed_1e5_m_s": 7.94, "ballistic_conductance_1e15_S_m2": {"(001)": 0.462, "(100)": 0.262, "(010)": 0.259, "(110)": 0.261, "(101)": 0.42, "(011)": 0.447, "(111)": 0.411}}, "PBEsol": {"rho_lambda_1e-16_ohm_m2": {"along a": 33.0, "along b": 33.1, "along c": 13.8, "mean": 22.6}, "mean_speed_1e5_m_s": 7.47, "ballistic_conductance_1e15_S_m2": {"(001)": 0.454, "(100)": 0.259, "(010)": 0.257, "(110)": 0.257, "(101)": 0.413, "(011)": 0.44, "(111)": 0.404}}, "LAK": {"rho_lambda_1e-16_ohm_m2": {"along a": 32.8, "along b": 32.5, "along c": 13.5, "mean": 22.2}, "mean_speed_1e5_m_s": 8.15, "ballistic_conductance_1e15_S_m2": {"(001)": 0.463, "(100)": 0.26, "(010)": 0.26, "(110)": 0.26, "(101)": 0.421, "(011)": 0.449, "(111)": 0.412}}, "HSE06": {"rho_lambda_1e-16_ohm_m2": {"along a": 33.6, "along b": 32.6, "along c": 14.1, "mean": 22.8}, "mean_speed_1e5_m_s": 8.76, "ballistic_conductance_1e15_S_m2": {"(001)": 0.444, "(100)": 0.254, "(010)": 0.255, "(110)": 0.254, "(101)": 0.405, "(011)": 0.432, "(111)": 0.397}}, "r²SCAN with spin–orbit coupling": {"rho_lambda_1e-16_ohm_m2": {"along a": 33.2, "along b": 33.2, "along c": 13.6, "mean": 22.4}, "mean_speed_1e5_m_s": 7.89, "ballistic_conductance_1e15_S_m2": {"(001)": 0.459, "(100)": 0.257, "(010)": 0.256, "(110)": 0.257, "(101)": 0.418, "(011)": 0.445, "(111)": 0.409}}}, "at_0_K": {"Hall_coefficient_1e-10_m3_C": {"r²SCAN": {"equal_mean_free_paths": {"field along a": 5.56, "field along b": 0.674, "field along c": -4.24, "mean": 0.666}, "equal_relaxation_times": {"field along a": 4.28, "field along b": -1.15, "field along c": -7.7, "mean": -1.52}}}, "largest_change_of_a_component_with_finer_meshes_and_sheets_in_r²SCAN": {"equal_mean_free_paths": {"1e-10_m3_C": 0.024, "percent_of_the_largest_component": 0.4}, "equal_relaxation_times": {"1e-10_m3_C": 0.025, "percent_of_the_largest_component": 0.3}}}, "copper_calculated_likewise": {"Hall_coefficient_at_295_K_1e-10_m3_C": {"with_the_phonons'_scattering": {"r²SCAN": -0.399, "PBEsol": -0.389, "RPBE": -0.477}, "equal_mean_free_paths": {"r²SCAN": -0.357, "PBEsol": -0.358, "LAK": -0.35, "HSE06": -0.375}, "equal_relaxation_times": {"r²SCAN": -0.452, "PBEsol": -0.453, "LAK": -0.444, "HSE06": -0.472}}, "transverse_magnetoresistance_at_100_T_nm_percent": {"r²SCAN": 0.027, "PBEsol": 0.027, "LAK": 0.027, "HSE06": 0.028}}, "structure_in_r²SCAN": {"conventional_cell": {"lengths_A": [5.8837, 11.402, 3.4933], "angles_deg": [90.0, 90.0, 90.0]}, "primitive_vectors_A": [[5.8837, 0.0, 0.0], [0.0, 11.402, 0.0], [0.0, 0.0, 3.4933]], "fractional_sites": [["Lu", 0.1303, 0.1502, 0.0], ["Lu", 0.8697, 0.8498, 0.0], ["Lu", 0.3697, 0.6502, 0.0], ["Lu", 0.6303, 0.3498, 0.0], ["Al", 0.1382, 0.4102, 0.0], ["Al", 0.8618, 0.5898, 0.0], ["Al", 0.3618, 0.9102, 0.0], ["Al", 0.6382, 0.0898, 0.0], ["B", 0.0253, 0.6935, 0.5], ["B", 0.9747, 0.3065, 0.5], ["B", 0.4747, 0.1935, 0.5], ["B", 0.5253, 0.8065, 0.5], ["B", 0.1145, 0.5476, 0.5], ["B", 0.8855, 0.4524, 0.5], ["B", 0.3855, 0.0476, 0.5], ["B", 0.6145, 0.9524, 0.5], ["B", 0.1324, 0.9694, 0.5], ["B", 0.8676, 0.0306, 0.5], ["B", 0.3676, 0.4694, 0.5], ["B", 0.6324, 0.5306, 0.5], ["B", 0.2084, 0.8127, 0.5], ["B", 0.7916, 0.1873, 0.5], ["B", 0.2916, 0.3127, 0.5], ["B", 0.7084, 0.6873, 0.5]]}, "notes_on_the_results": {"doubts": ["The mean Hall coefficient's sign depends on the scattering: r²SCAN's for equal paths is the opposite of that for equal times, and so may be wrong.", "In r²SCAN its bands' parts of the mean Hall coefficient for equal paths nearly cancel, so unequal scattering could change even its sign.", "In r²SCAN its ρλ differs 2.4-fold between directions, so a polycrystal's Hall coefficient can lie far from this mean."]}, "run_times": ["r²SCAN relaxation of the crystal, with a search for lower electronic states, in our DFT code (24 atoms): 158 s on 32 vCPUs (AMD EPYC).", "r²SCAN Fermi sheets at 295 K, with their orbits in a magnetic field, in our DFT code, in which at least one calculation stopped for want of memory: 222 s on 16 vCPUs (AMD EPYC).", "r²SCAN Fermi sheets at 295 K, with their orbits in a magnetic field, in our DFT code (24 atoms): 76 s on 16 vCPUs (AMD EPYC).", "r²SCAN Fermi sheets at 0 K, with their orbits in a magnetic field, in our DFT code, 2 runs (24 atoms): 129 to 147 s each on 16 vCPUs (AMD EPYC, Intel Xeon).", "PBEsol Fermi sheets at 295 K, with their orbits in a magnetic field, in our DFT code, in which at least one calculation stopped for want of memory: 510 s on 16 vCPUs (Intel Xeon).", "PBEsol Fermi sheets at 295 K, with their orbits in a magnetic field, in our DFT code (24 atoms): 101 s on 16 vCPUs (Intel Xeon).", "LAK Fermi sheets at 295 K, with their orbits in a magnetic field, in our DFT code, in which at least one calculation stopped for want of memory: 253 s on 16 vCPUs (Intel Xeon).", "LAK Fermi sheets at 295 K, with their orbits in a magnetic field, in our DFT code (24 atoms): 76 s on 16 vCPUs (AMD EPYC).", "HSE06 Fermi sheets at 295 K, with their orbits in a magnetic field, in our DFT code, in which at least one calculation stopped for want of memory: 284 s on 16 vCPUs (Intel Xeon).", "HSE06 Fermi sheets at 295 K, with their orbits in a magnetic field, in our DFT code (24 atoms): 91 s on 16 vCPUs (AMD EPYC).", "r²SCAN with spin–orbit coupling Fermi sheets at 295 K, with their orbits in a magnetic field, in our DFT code, in which at least one calculation stopped for want of memory: 1,102 s on 16 vCPUs (Intel Xeon).", "r²SCAN with spin–orbit coupling Fermi sheets at 295 K, with their orbits in a magnetic field, in our DFT code (24 atoms): 368 s on 16 vCPUs (Intel Xeon).", "r²SCAN Fermi sheets at 295 K, for the sum over their triangles, in our DFT code (24 atoms): 1,074 s on 16 vCPUs (Intel Xeon).", "PBEsol Fermi sheets at 295 K, for the sum over their triangles, in our DFT code (24 atoms): 109 s on 16 vCPUs (Intel Xeon).", "LAK Fermi sheets at 295 K, for the sum over their triangles, in our DFT code (24 atoms): 74 s on 16 vCPUs (Intel Xeon).", "HSE06 Fermi sheets at 295 K, for the sum over their triangles, in our DFT code (24 atoms): 463 s on 16 vCPUs (Intel Xeon).", "r²SCAN with spin–orbit coupling Fermi sheets at 295 K, for the sum over their triangles, in our DFT code (24 atoms): 176 s on 16 vCPUs (AMD EPYC)."]}